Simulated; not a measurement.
{"formula": "Ag2HgSiS4", "space_group": "I-42m", "property": "point defect", "of": {"defect": "interstitial H"}, "method": {"name": "r²SCAN supercell at one k-point, searched from several starting structures in PBEsol, corrected for its size, and set against HSE06's band edges", "program": "VASP 6.6.1, with our DFT code for the band edges and the permittivity, and pydefect 0.10.1 for the correction", "known_error": "Hydrogen's levels were 0.07 eV from measured ones on average in eight semiconductors; formation energies were 0.5 eV off for Schottky and Frenkel pairs, nearly all in halides, and a like calculation of neutral oxygen vacancies was 0.8 eV off."}, "notes": ["Charges from +1 to −1 were calculated, in a supercell of 48 atoms whose images lie 10.5 Å apart. There, at one mean-value k-point, away from Γ, VASP relaxed eleven defect structures with PBEsol, and then, with r²SCAN, the best at each charge that the defect held. A relaxation stops, often at its first step in the second functional, once it is predicted to gain under 4 meV more in the first or 8 meV in the second, and that gain is counted. One that runs out of steps may have up to 50 meV left. The size correction (after Kumagai and Oba) uses a static permittivity of 9.4 to 15.1 by axis.", "H₂ is taken as no richer than at 1000 K and 1 bar, and all else is at 0 K. Steam and hydrogen's other gaseous compounds are counted only as solids at 0 K, so in a crystal that hydrogen reduces easily the true formation energy is higher.", "The remaining notes are on the crystal's structure and ground state.", "r²SCAN puts Cu's and Ag's filled d levels too high, so such a compound's gap is typically 0.6 to 1.1 eV too narrow, and can close."], "caution": "Some of these results are doubtful; see the notes after them.", "structure": {"cell": {"a": 5.567, "c": 11.573}, "sites": [["Ag", "4d", 0, 0.5, 0.25], ["Hg", "2a", 0, 0, 0], ["Si", "2b", 0, 0, 0.5], ["S", "8i", 0.2155, 0.2155, 0.3873]], "relaxed_in": "r²SCAN", "starting_structure": "a calculated one, made by putting other elements into a structure from the Materials Project or the Crystallography Open Database and relaxing it with the learned potential PET-OMat"}, "values": {"host_band_gap_eV": 1.53, "stable_charges": [1, -1], "further_charges_may_be_stable": true, "transition_levels": [{"charges": "+1/-1", "above_valence_band_eV": 1.49, "below_conduction_band_eV": 0.04}], "formation_energy_with_fermi_level_at_valence_band_top_eV": {"+1": 0.25, "-1": 3.22}, "formation_energy_with_fermi_level_in_mid_gap_eV": 1.02, "growth_for_these_energies": {"favours_the_defect": "most", "chemical_potentials_from_elements_at_0_K_eV": {"H": -0.71}, "in_equilibrium_with": ["H₂ gas at 1000 K and 1 bar"]}}, "ground_state": {"method": "r²SCAN", "program": "our DFT code", "energy_above_hull_meV_per_atom": 10, "magnetic_order": "none"}, "notes_on_the_results": {"notes": ["Aligned by the mean electrostatic potential, HSE06's valence-band top lies 0.49 eV below r²SCAN's, and its conduction-band bottom 0.24 eV above r²SCAN's, whose gap is 0.80 eV with the supercell's settings. These values leave out spin–orbit coupling, which hardly changes the ground state's gap. Unless it is said below, a deep level stays put while those edges move, so its depth changes by that edge's shift.", "The level (+1/−1) takes more than one electron at once, but there the charge 0 lies 0.03 eV higher by a hydrogen-like estimate, so near that a negative U isn't shown.", "At a charge of +1, it has 1 S at 1.36 Å, and one Ag atom has moved 0.8 Å away from it. At a charge of −1, it has 1 Hg at 1.65 Å.", "At a charge of −1 at least one starting structure didn't settle, or rearranged the whole cell, and is left out.", "The level (+1/−1) lies so near the conduction-band bottom that the charge −1 may not be stable. Only its likeliest places were calculated, so a lower one may have been missed. Only the nearest neighbours are listed, so longer bonds may be left out.", "The remaining notes are on the crystal's structure and ground state.", "The crystal lies 10 meV per atom above another structure of this formula, one built by analogy with a form of Cu₂HgSiS₄, in space group Pmn2_1."]}, "run_times": {"this_property": ["Our DFT code, HSE06 single point with band energies (8 atoms, 75 k-points, bands at 3 k-points): 37 s on 16 vCPUs (AMD EPYC).", "Our DFT code, r²SCAN single point with band energies (8 atoms, 147 k-points, bands at 4 k-points): 7 s on 4 vCPUs (AMD EPYC).", "Our DFT code, r²SCAN DFPT Γ-point phonons, permittivity and Born charges with their ground state (8 atoms, 147 k-points, 8×8×8 k-mesh for the density and further k-points of its own for the field's response): 43 s on 16 vCPUs (AMD EPYC).", "Our DFT code, r²SCAN DFPT Γ-point phonons with their ground state (8 atoms, 600 k-points): 47 s on 16 vCPUs (AMD EPYC).", "pydefect, finite-size charge corrections, 11 runs: 2 to 4 s each on 4 vCPUs (AMD EPYC), summing to 29 s.", "Its runs, timed or not, include those on the perfect crystal, and any on an element, but not those behind its hull of competing phases."]}}